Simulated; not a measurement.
{"formula": "Pd8Ga2Se", "space_group": "C2/m", "property": "orbital make-up of the electronic states", "method": {"name": "r²SCAN, with Löwdin's projections of the states", "program": "our DFT code", "known_error": "In our tests on 61 crystals, our DFT code and VASP agreed within 0.05 eV on a centre and 1 point on a share nine times in ten, but another choice of orbitals often changes a share by 10 to 60% of itself, and typically moves a centre by 0.1 eV, or by 0.3 for an early metal's d and 0.7 for a metal's p."}, "notes": ["Our DFT code projects the states on free atoms' orbitals, made orthogonal by Löwdin's method, and our own script averages over energy, so counts and shares are approximate.", "A shell's centre is the mean energy of the middle 80% of its filled states, over all its element's atoms, and its marks are the means around their 10% and 90% points. Its count includes its share of the bonds, so a formally empty shell has one too.", "Energies are from the Fermi level, and states are counted down to −12 eV, or −17 for Ga 4s, Ga 4p and Se 4p. A shell may have gaps between its marks, so its centre is a mean and needn't be a level. Weight in a distant band can pull a mark far out, and the centre too.", "Densities of states are of both spins, and are converged to about 5%, except beside narrow peaks and in dips. Those at the Fermi level are averaged over about 0.1 eV, so beside a steep edge they take in its tail.", "The rest of the states lies in shells that aren't named, such as most elements' outer s, or in no orbital, as between the atoms. Most metals' empty p shells aren't projected on, so their neighbours' counts and shares take in part of that weight.", "These states are calculated without spin–orbit coupling, which would split Se 4p."], "structure": {"cell": {"a": 14.935, "b": 4.144, "c": 5.722, "beta": 107.63}, "sites": [["Pd", "4i", 0.0967, 0, 0.4518], ["Pd", "4i", 0.1628, 0, 0.959], ["Pd", "4i", 0.2954, 0, 0.7005], ["Pd", "4i", 0.4743, 0, 0.2357], ["Ga", "4i", 0.3164, 0, 0.2944], ["Se", "2a", 0, 0, 0]], "relaxed_in": "r²SCAN", "starting_structure": "a calculated one from the Alexandria database"}, "values": {"filled_shells": {"Pd 4d": {"electrons_per_atom": 9.3, "centre_eV": -2.8, "lower_mark_eV": -4.8, "upper_mark_eV": -1.1}, "Ga 4s": {"electrons_per_atom": 1.2, "centre_eV": -7.21, "lower_mark_eV": -8.6, "upper_mark_eV": -1.9}, "Ga 4p": {"electrons_per_atom": 2.0, "centre_eV": -3.86, "lower_mark_eV": -5.7, "upper_mark_eV": -1.0}, "Se 4p": {"electrons_per_atom": 4.2, "centre_eV": -5.64, "lower_mark_eV": -6.9, "upper_mark_eV": -1.1}}, "states_at_the_fermi_level_per_eV_per_atom": 0.39, "mean_states_per_eV_per_atom_in_ranges_from_the_fermi_level": {"−1.5 to 0 eV": 0.99, "−0.3 to 0 eV": 0.37, "0 to 0.3 eV": 0.41, "0 to 1.5 eV": 0.31}, "shares_at_the_fermi_level_percent": {"Pd 4d": 56, "Ga 4p": 16, "Se 4p": 11, "Ga 4s": 3, "the rest": 15}, "states_at_the_fermi_level_per_eV_per_atom_of_its_element": {"Pd 4d": 0.3, "Ga 4s": 0.06, "Ga 4p": 0.35, "Se 4p": 0.47}}, "ground_state": {"method": "r²SCAN", "program": "our DFT code", "energy_above_hull_meV_per_atom": 24, "magnetic_order": "none"}, "notes_on_the_results": {"notes": ["Within 1.5 eV of the Fermi level the density of states, per eV and atom and averaged over about 0.1 eV, is highest (1.99) at −1.20 eV. Within 1.5 eV of the Fermi level it is lowest (0.23) at +1.15 eV.", "The remaining notes are on the crystal's structure and ground state.", "Another structure of this formula, one built by analogy with a form of Pd₈In₂Se, in space group P4/mmm, lies 5 meV per atom below the crystal."]}, "run_times": {"this_property": ["Our DFT code, r²SCAN single point with density of states (11 atoms, 567 k-points, 3,468-point k-mesh for the density of states): 72 s on 16 vCPUs (AMD EPYC)."]}}